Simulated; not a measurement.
{"molecule": "GaMe2(SiH3)", "what": "The cross section and rate for the ionisation of dimethyl(silyl)gallium by electrons, with its polarisability, in the gas", "formula": "C2H9GaSi", "ligands": {"Me": "methyl", "SiH3": "silyl"}, "about": "Each species is calculated as one molecule in vacuum, in its lowest form found. Molecules are chosen to fill series, and some have never been made.", "series": ["The ions of MMe2(SiH3), in the gas", "The ions of GaMe2X, in the gas", "The ions of GaMeₙ(SiH3), in the gas", "The ions of GaMe₃₋ₙ(SiH3)ₙ, in the gas"], "method": {"structure": "The lowest form found of the neutral, a singlet, from starts that the learned potential OrbMol-v2 proposed. It was relaxed in ωB97X-D3(BJ), in PySCF.", "cross_section": "The binary-encounter-Bethe (BEB) model of Kim and Rudd (Phys. Rev. A 50, 3954), a formula with no fitted constant, on the binding and kinetic energies of Hartree–Fock orbitals from PySCF 2.15.1. Those are in def2-TZVP. The level with the largest share (98%) of the orbital that ωB97X-D3(BJ)'s ion lacks is moved to ωB97M-V's vertical ionisation energy, as is any that lies above that, and the others keep Hartree–Fock's energies, which are often too deep. The rates depend strongly on those levels, so they're rougher than the peak. It's the total over all the ions that a collision gives, but leaves out excitation followed by autoionisation. Orbitals of like energies are listed together. Atoms beyond Ne have that basis uncontracted, and SBKJC core potentials, after Huo and Kim (Chem. Phys. Lett. 319, 576). Ionisation from those cores is left out.", "on_G₀W₀'s_levels": "The same sum, on ωB97X-D3(BJ)'s orbitals in that basis, with their binding energies from PySCF's G₀W₀ (density-fitted, by analytic continuation), and with no level moved. Each estimates a band of the photoelectron spectrum, without spin–orbit coupling, though beyond about 20 eV a real band often breaks up into satellites. Levels that DFT puts deeper than 40 eV only keep DFT's energies, and are marked so. A level's make-up is Löwdin's, in the free atoms' orbitals.", "dipole_and_polarisability": "ωB97M-V without its VV10 term, in PySCF, with all electrons in x2c-TZVPPall and diffuse functions. The polarisability is the electronic part alone, from the dipole in small static fields."}, "checks_against_measurements": ["On 13 measured peak cross sections of main-group molecules (etchants, CO2 and halides of Si, Ga, Ge and Sn), BEB on Hartree–Fock's levels is off by a mean of 1.54 Å² (20.6%), and it misses the limits that were set beforehand (20% in values, 50% in their differences, and 85% of those with the right sign). Its mean signed error is -9.8%, and its largest is 3.71 Å². Its differences between related molecules are 38% off, and 10 of the 11 that are clearly not zero have the right sign. On those 13, BEB on G₀W₀'s levels is off by 22.7%, and misses the limits too. On 7 more (alcohols, oxides of nitrogen and C2H2), which are too few to judge, the two are off by 12.5% and 20.6%, or 16.1% and 19.5% with a rough value for SiMe4.", "The rates, and the cross sections away from the peak, aren't checked.", "On 240 measured photoelectron bands up to 20 eV, of 50 small closed-shell molecules with no metal (matched in order), G₀W₀ is off by a mean of 0.24 eV (1.6%) and at most 1.0 eV, which passes the limit of 3% that was set beforehand. On 58 measured first bands of closed shells, many with heavy atoms, G₀W₀ is off by a mean of 0.15 eV (1.3%) and at most 0.5 eV, which passes the limit of 3% that was set beforehand. Radicals' aren't checked.", "On 16 measured polarisabilities (of hydrides, halides, three metallocenes and OsO4), ωB97M-V is off by a mean of 0.31 Å³ (3.6%), which passes the limit of 6% that was set beforehand, as do its trends. It had no case like this one, so this counts as unchecked."], "vertical_ionisation_energy_eV": {"ωB97M-V": 9.11, "PBE0-D3(BJ)": 8.93, "r²SCAN-D4": 8.83, "B2GP-PLYP-D3(BJ)": 9.04, "CCSD(T)": 9.17}, "Hartree–Fock_orbitals_[binding_eV,kinetic_eV,electrons]": [[9.6, 23.8, 2, "moved to the ionisation energy"], [10.6, 33.8, 2], [12.8, 14.5, 4], [14.5, 26.0, 4], [14.7, 23.9, 4], [14.9, 25.1, 2], [19.3, 9.7, 2], [24.9, 37.0, 4], [31.5, 349.1, 10], [122.6, 166.8, 6], [178.6, 88.6, 2], [304.8, 435.9, 4]], "BEB_cross_section_Å²": {"10 eV": 0.175, "12 eV": 0.736, "15 eV": 2.12, "20 eV": 5.49, "30 eV": 9.91, "50 eV": 13.1, "70 eV": 13.6, "100 eV": 12.9, "200 eV": 10.1, "500 eV": 5.94, "1000 eV": 3.65}, "its_peak": {"eV": 68, "Å²": 13.6}, "BEB_rate_coefficient_for_Maxwellian_electrons_m³_per_s": {"kT = 2 eV": {"value": 4.1e-16, "with_the_methods'_highest_and_lowest_ionisation_energies": [3.9e-16, 4.6e-16]}, "kT = 3 eV": {"value": 3.1e-15, "with_the_methods'_highest_and_lowest_ionisation_energies": [3.1e-15, 3.4e-15]}, "kT = 5 eV": {"value": 2e-14, "with_the_methods'_highest_and_lowest_ionisation_energies": [2e-14, 2.1e-14]}, "kT = 10 eV": {"value": 1e-13, "with_the_methods'_highest_and_lowest_ionisation_energies": [9.9e-14, 1e-13]}}, "on_G₀W₀'s_levels": {"G₀W₀_levels_[binding_eV,kinetic_eV,electrons,make-up]": [[9.3, 25.7, 2, "36% Si 3p, 22% C 2p"], [10.0, 36.0, 2, "71% C 2p"], [12.3, 14.7, 4, "57% H 1s, 38% Si 3p"], [13.8, 26.6, 6, "56% C 2p, 37% H 1s"], [13.9, 24.8, 4, "52% C 2p, 25% H 1s"], [17.6, 10.6, 2, "48% Si 3s, 37% H 1s"], [21.9, 47.1, 4, "48% C 2s, 36% H 1s"], [25.7, 346.6, 10, "98% Ga 3d"], [104.9, 165.7, 6, "100% Ga 3p", "DFT's"], [155.7, 87.9, 2, "99% Ga 3s", "DFT's"], [279.0, 435.5, 4, "99% C 1s", "DFT's"]], "BEB_cross_section_Å²": {"10 eV": 0.129, "12 eV": 0.746, "15 eV": 2.57, "20 eV": 6.23, "30 eV": 11.0, "50 eV": 14.3, "70 eV": 14.7, "100 eV": 14.0, "200 eV": 10.9, "500 eV": 6.46, "1000 eV": 3.98}, "its_peak": {"eV": 66, "Å²": 14.7}, "BEB_rate_coefficient_for_Maxwellian_electrons_m³_per_s": {"kT = 2 eV": 4.4e-16, "kT = 3 eV": 3.5e-15, "kT = 5 eV": 2.2e-14, "kT = 10 eV": 1.1e-13}, "agreement": "Its first level, at 9.28 eV, is 2% above ωB97M-V's vertical ionisation energy. Its peak is 9% above that on Hartree–Fock's levels, and its rate at kT = 3 eV is 12% above theirs."}, "in_ωB97M-V": {"dipole_moment_D": 1.07, "mean_polarisability_Å³": 13.3}, "atoms_in_ωB97X-D3(BJ)_Å": "Ga 0.000 0.000 0.000; C 1.494 -1.113 0.646; H 2.349 -0.473 0.919; H 1.194 -1.646 1.565; H 1.837 -1.857 -0.087; C -0.701 1.385 1.217; H 0.101 2.099 1.472; H -1.546 1.951 0.800; H -1.025 0.924 2.165; Si -0.924 -0.273 -2.203; H -2.407 -0.115 -2.214; H -0.372 0.771 -3.116; H -0.610 -1.596 -2.814", "run_times": ["ωB97X-D3(BJ) relaxations of a neutral species, with its vibrations, and its single points in four functionals and with spin–orbit coupling, and its ions at that structure, its Hartree–Fock orbitals and its dipole in small fields, in PySCF (13 atoms): 520 s on 4 vCPUs (Intel Xeon).", "ωB97X-D3(BJ) single points of a neutral and its cation, with the neutral's Hartree–Fock orbitals and G0W0 levels, in PySCF (13 atoms): 90 s on 4 vCPUs (AMD EPYC)."]}